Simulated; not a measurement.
{"material": "amorphous Al₀.₆Lu₀.₄O₁.₅ on GaSb", "family": "amorphous insulators on silicon, germanium and other cubic channels", "design": {"channel": "GaSb", "host": "Al", "guest": "Lu", "share": 0.4, "nitrogen": 0}, "what": "band alignment of amorphous Al₀.₆Lu₀.₄O₁.₅ and GaSb(001), as the mean of 10 stacks", "method": "A stack is periodic, with two abrupt interfaces on GaSb(001), and has no native oxide, interlayer, hydrogen or fixed charge. Both of the channel's faces end in Ga. The insulator has just enough extra anions to take the electrons of the faces' cut bonds. The insulator was melted and quenched between the faces by the learned potential PET-MAD, with every mass set to 25 u, under restraints that keep the channel whole, its back bonds free of anions, the anions apart and the film unpolarised. Then r²SCAN relaxed it for up to about eight steps at one k-point, with the channel's inner planes held, and lined up the two sides by the potentials at their atoms. The insulator's edges are medians over 6 cells of the glass alone, which PET-MAD quenched and r²SCAN relaxed. They are from PBE0 with 1/ε∞ of exact exchange, in one snapshot of PET-MAD's zero-point and 300 K vibrations. The channel's edges are HSE06's at r²SCAN's lattice, with the valence edge raised as spin–orbit coupling raises r²SCAN's. The code is our DFT code, but for the channel's lattice and spin–orbit shift and the glass's ε∞, which are VASP's. The optical permittivity is from r²SCAN in VASP.", "check_against_measurements": {"summary": "This method failed its check, against internal photoemission from one group on 12 channels and photoemission from seven groups on silicon. Between channels, a change in the insulator's conduction edge over the channel's valence edge was 0.68 eV off (root mean square), where 0.5 was allowed and predicting no change gives 0.70. A change of insulator was 0.69 eV off for electrons, against 0.64, and 0.87 for holes, against 0.92. Without silica, both were about twice as far off as predicting no change. Against internal photoemission, the conduction edges of insulators other than silica lay 0.5 eV too low on silicon, on average, and 0.5 eV too high on germanium. Barriers for holes were 0.7 eV too high on average, and Al₂O₃'s and HfO₂'s on silicon 0.9 to 2.3 eV too high. Nine of the alloy channels weren't compared, SiGe among them. The channel's gap, which the barrier for electrons subtracts, is unchecked, as are the density, the permittivity and the bonds.", "properties": {}}, "caveats": ["The potential feels no long-range field, and it sets where the ions near the interface end up, and so the interface's dipole. Melting eight pairs again in r²SCAN moved their mean barriers by up to 0.7 eV, and the standard errors leave that out.", "A stack has a gap if r²SCAN gives it over 0.3 eV at its one k-point. The others are averaged in, and the mean is unsound if they are the majority.", "By our own rule, a cell is partly crystallised if its cations' strongest Bragg peak is over half a perfect crystal's. Glassy ones have 0.15 to 0.4 of it, and some lie between.", "The hybrid's gaps of these glasses can miss those of real films by about 2 eV either way. Silica's is 9.9 eV against a measured 8.9 (Afanas'ev and Stesmans, 2000)."], "against_photoemission": "This very pair wasn't compared. In the check's Al₂O₃ on GaSb, the insulator's conduction edge over the channel's valence edge is within 0.1 eV of one group's measured value, and the barrier for holes is 1.14 eV above what follows from that group's gap of the insulator. This design may miss by another amount.", "percent_of_stacks_with_a_gap": 100.0, "channel_gap_ev": 0.516, "values": {"electron_barrier_ev": 2.357, "hole_barrier_ev": 3.603, "insulator_gap_ev": 6.476, "density_g_cm3": 5.658, "optical_permittivity": 3.026}, "standard_errors_of_sampling": {"electron_barrier_ev": 0.104, "hole_barrier_ev": 0.11, "insulator_gap_ev": 0.107, "density_g_cm3": 0.071, "optical_permittivity": 0.033}, "standard_deviation_between_stacks_ev": 0.276, "with_the_glass_edges_from": {"r2scan": {"electron_barrier_ev": 1.692, "hole_barrier_ev": 1.938}, "hse06": {"electron_barrier_ev": 1.949, "hole_barrier_ev": 2.785}, "dielectric_dependent_pbe0_at_rest": {"electron_barrier_ev": 2.517, "hole_barrier_ev": 3.744}}, "partly_crystallised_but_counted_with_the_rest": {"stacks": "0 of 10", "cells_of_the_glass": "0 of 6"}, "definitions": "The barrier for holes is the channel's valence edge less the insulator's, and that for electrons is the insulator's conduction edge less the channel's. By our own rule, the glass's valence edge passes over one filled level for every 20 anions, which in oxides usually puts it 0.2 to 0.7 eV under the highest, and with nitrogen can put it further. Its conduction edge passes over up to as many empty levels that are spread over fewer than ten atoms.", "run_times": ["r²SCAN and HSE06 on the channel's crystal in our DFT code (8 atoms): 64 s on 16 vCPUs (AMD EPYC).", "melt, quench and vibrations of the glass with PET-MAD, 6 runs (115 atoms): 1,601 to 2,385 s each on 4 vCPUs (AMD EPYC, Intel Xeon).", "r²SCAN relaxation of the glass in our DFT code, 6 runs (115 atoms): 140 to 464 s each on 16 vCPUs (AMD EPYC, Intel Xeon).", "levels of the glass in our DFT code, once with HSE06 and twice with dielectric-dependent PBE0, 6 runs (115 atoms): 364 to 655 s each on 16 vCPUs (AMD EPYC, Intel Xeon).", "melt and quench of the insulator on the channel with PET-MAD, 10 runs (270 atoms): 720 to 1,387 s each on 16 vCPUs (AMD EPYC, Intel Xeon).", "r²SCAN relaxation of the stack in our DFT code, 10 runs (270 atoms): 341 to 865 s each on 16 vCPUs (AMD EPYC, Intel Xeon)."]}